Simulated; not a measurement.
{"formula": "Ce4SnSe3", "space_group": "I4/mmm", "property": "Mössbauer parameters", "of": {"nucleus": "119Sn"}, "method": {"name": "r²SCAN+rVV10", "program": "dft", "known_error": "In our tests its isomer shifts missed 27 measured ones by 0.12 mm/s on average, and its splittings were typically a quarter off, and too large for tin(II)."}, "notes": ["The parameters are for atoms at rest. Velocities are for the γ ray of 23.87 keV.", "The hyperfine field rests on the calculated magnetic order, leaves out its orbital and dipolar parts, and isn't given as a value. At Sb in Pd₂MnSb it was 15% too large (Phys. Rev. C 13, OSTI 7362589).", "The isomer shift is against CaSnO₃ or SnO₂, from the density at the nucleus by a straight line that is fitted to the measured shifts of 27 sites. How well it ranks similar crystals hasn't been tested.", "Spin–orbit coupling is left out, which can move the gradients at and beside Ce and Sn. In our tests it moved some heavy elements' by next to nothing, and Bi's in Bi₂Se₃ by over half.", "The remaining notes are on the crystal's structure and ground state.", "r²SCAN leaves the 4f electron of trivalent Ce at the Fermi level, which can make an insulator a metal. A partly filled 4f shell has several states in r²SCAN, and a calculation can end in one that is up to 0.1 eV per atom above the lowest.", "r²SCAN+rVV10 can give a metal moments that are too large, or that the real one lacks, and can choose the wrong order."], "caution": "Some of these results are doubtful; see the notes after them.", "structure": {"cell": {"a": 6.145, "c": 12.28}, "sites": [["Ce", "4c", 0, 0.5, 0], ["Ce", "4e", 0, 0, 0.2548], ["Sn", "2a", 0, 0, 0], ["Se", "2b", 0, 0, 0.5], ["Se", "4d", 0, 0.5, 0.25]], "relaxed_in": "r²SCAN+rVV10", "starting_structure": "a calculated one from the Open Quantum Materials Database"}, "values": {"sites": {"Sn": {"isomer_shift_mm_per_s": 2.03, "quadrupole_splitting_mm_per_s": null, "contact_hyperfine_field_T": null}}}, "ground_state": {"method": "r²SCAN+rVV10", "program": "dft", "energy_above_hull_meV_per_atom": 0, "magnetic_order": "antiferromagnetic", "kind_of_order_is_decided_in_this_method": false}, "notes_on_the_results": {"notes": ["At Sn the quadrupole splitting comes out as 0.04 mm/s in size. That isn't given as a value, since a coarser mesh of k-points changes it by 0.09 mm/s.", "At Sn the calculation gives a contact hyperfine field of size 0.7 T.", "The remaining notes are on the crystal's structure and ground state.", "The magnetic order is undecided, since the lowest states are too close to rank with confidence.", "Spin–orbit coupling takes the ground state's density of states at the Fermi level from 0.57 to 0.25 per eV per atom. So large a change may come from a sharp peak, and is then unreliable."]}, "run_times": {"this_property": ["r²SCAN+rVV10 single point with electric field gradients (16 atoms, 448 k-points, spin-polarised): 7.5 min on 32 vCPUs (Intel Xeon).", "r²SCAN+rVV10 single point with electric field gradients (16 atoms, 196 k-points, spin-polarised): 11 min on 16 vCPUs (Intel Xeon).", "Together these used 7.0 vCPU-hours."]}}